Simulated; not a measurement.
{"formula": "TaFeCoNi", "space_group": "Pmmm", "property": "orbital make-up of the electronic states", "method": {"name": "r²SCAN, with Löwdin's projections of the states", "program": "our DFT code", "known_error": "In our tests on 61 crystals, our DFT code and VASP agreed within 0.05 eV on a centre and 1 point on a share nine times in ten, but another choice of orbitals often changes a share by 10 to 60% of itself, and typically moves a centre by 0.1 eV, or by 0.3 for an early metal's d and 0.7 for a metal's p."}, "notes": ["Our DFT code projects the states on free atoms' orbitals, made orthogonal by Löwdin's method, and our own script averages over energy, so counts and shares are approximate.", "A shell's centre is the mean energy of the middle 80% of its filled states, over all its element's atoms, and its marks are the means around their 10% and 90% points. Its count includes its share of the bonds, so a formally empty shell has one too.", "Energies are from the Fermi level, and states are counted down to −12 eV, or −17 for Ta 5d. A shell may have gaps between its marks, so its centre is a mean and needn't be a level. Weight in a distant band can pull a mark far out, and the centre too.", "Densities of states are of both spins, and are converged to about 5%, except beside narrow peaks and in dips. Those at the Fermi level are averaged over about 0.1 eV, so beside a steep edge they take in its tail.", "The rest of the states lies in shells that aren't named, such as most elements' outer s, or in no orbital, as between the atoms. Most metals' empty p shells aren't projected on, so their neighbours' counts and shares take in part of that weight.", "These states are calculated without spin–orbit coupling, which would split Ta 5d.", "The remaining notes are on the crystal's structure and ground state.", "r²SCAN puts the magnetic metals Cr, Fe and Co too low in energy beside many of their compounds, so one that has been made can seem unstable, most of all where that element is among its competing phases.", "r²SCAN can give a metal moments that are too large, or that the real one lacks, and can choose the wrong order."], "values": {"filled_shells": {"Ta 5d": {"electrons_per_atom": 4.1, "centre_eV": -3.54, "lower_mark_eV": -5.4, "upper_mark_eV": -1.3}, "Fe 3d": {"electrons_per_atom": 6.8, "centre_eV": -2.69, "lower_mark_eV": -4.6, "upper_mark_eV": -0.9}, "Co 3d": {"electrons_per_atom": 7.9, "centre_eV": -2.26, "lower_mark_eV": -4.2, "upper_mark_eV": -0.9}, "Ni 3d": {"electrons_per_atom": 8.8, "centre_eV": -2.59, "lower_mark_eV": -4.3, "upper_mark_eV": -1.2}}, "states_at_the_fermi_level_per_eV_per_atom": 0.32, "mean_states_per_eV_per_atom_in_ranges_from_the_fermi_level": {"−1.5 to 0 eV": 1.0, "−0.3 to 0 eV": 0.33, "0 to 0.3 eV": 0.33, "0 to 1.5 eV": 0.99}, "shares_at_the_fermi_level_percent": {"Fe 3d": 42, "Co 3d": 21, "Ta 5d": 15, "Ni 3d": 14, "the rest": 8}, "states_at_the_fermi_level_per_eV_per_atom_of_its_element": {"Ta 5d": 0.19, "Fe 3d": 0.54, "Co 3d": 0.27, "Ni 3d": 0.18}}, "structure": {"cell": {"a": 3.643, "b": 3.637, "c": 3.67}, "sites": [["Ta", "1a", 0, 0, 0], ["Fe", "1d", 0.5, 0, 0.5], ["Co", "1f", 0.5, 0.5, 0], ["Ni", "1g", 0, 0.5, 0.5]], "relaxed_in": "r²SCAN", "starting_structure": "a calculated one from the Alexandria database"}, "ground_state": {"method": "r²SCAN", "program": "our DFT code", "energy_above_hull_meV_per_atom": 142, "magnetic_order": "ferromagnetic"}, "notes_on_the_results": {"notes": ["Within 1.5 eV of the Fermi level the density of states, per eV and atom and averaged over about 0.1 eV, is highest (1.93) at the lower end of that range. Within 1.5 eV of the Fermi level it is lowest (0.31) at +0.30 eV."]}, "run_times": {"this_property": ["Our DFT code, r²SCAN single point with density of states (4 atoms, 10×10×10 k-mesh, 18×18×18 k-mesh for the density of states, spin-polarised): 37 s on 16 vCPUs (AMD EPYC)."]}}